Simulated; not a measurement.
{"material": "amorphous Cu₆₄P₂₃Ti₁₃", "nominal_atomic_percent": {"Cu": 64.0, "P": 23.0, "Ti": 13.0}, "how_its_cells_were_made": "The learned potential PET-MAD-S 1.6 cooled 6 melts of about 100 atoms (starting temperature 1600 to 2000 K) at 17 to 22 K/ps, with its pressure corrected to DFT's, to 45% of their starting temperature, and then to 300 K in a few ps. VASP, in r²SCAN at one k-point, without spin, then relaxed each glass's atoms and volume at 0 K. So fast a quench leaves more disorder than a real glass has, and the composition may really crystallise or unmix.", "caution": "Some of these results are doubtful; see the notes after them.", "cell": "Number 6 of 6. One cell's values scatter about the glass's.", "atoms_in_the_cell": {"Cu": 65, "P": 23, "Ti": 13}, "structure": {"method": "A learned potential's quench, relaxed in r²SCAN by VASP.", "cubic_cell_side_angstrom": 10.968, "positions_angstrom": {"Cu": [[6.77, 8.51, 10.9], [7.4, 1.97, 1.2], [1.83, 0.59, 8.6], [10.49, 4.93, 4.33], [3.68, 0.1, 1.95], [5.94, 8.04, 6.95], [6.68, 6.4, 1.17], [8.22, 10.39, 2.05], [3.58, 4.77, 3.03], [10.28, 2.83, 2.83], [6.95, 4.35, 5.25], [0.65, 6.07, 6.89], [8.66, 5.85, 10.59], [3.8, 9.02, 6.13], [7.44, 10.06, 6.63], [1.05, 2.87, 1.24], [9.94, 1.09, 1.12], [8.04, 3.93, 3.15], [9.72, 5.34, 1.9], [8.44, 10.53, 10.54], [6.01, 0.34, 2.93], [1.41, 9.45, 2.55], [5.92, 5.41, 3.31], [9.02, 2.0, 9.36], [8.24, 6.68, 6.55], [5.72, 2.93, 3.14], [10.75, 1.95, 7.55], [9.63, 8.76, 6.69], [3.66, 9.15, 3.64], [1.28, 5.3, 2.13], [5.77, 9.51, 4.83], [2.37, 6.69, 0.17], [0.15, 1.66, 4.98], [0.61, 4.81, 10.74], [4.29, 6.88, 1.92], [8.22, 1.51, 3.48], [10.91, 7.2, 3.05], [1.49, 1.03, 2.88], [8.7, 7.75, 1.74], [4.66, 6.22, 10.44], [6.57, 7.92, 3.11], [0.76, 3.73, 6.18], [8.93, 0.99, 5.96], [8.57, 3.36, 7.1], [9.76, 9.28, 3.73], [0.54, 2.51, 9.88], [10.32, 4.28, 8.6], [10.87, 7.07, 0.51], [3.36, 2.55, 2.13], [3.9, 10.03, 8.47], [6.05, 10.85, 0.53], [9.2, 10.73, 8.13], [9.63, 3.43, 0.34], [1.58, 3.34, 3.74], [4.85, 2.16, 0.16], [5.25, 4.38, 1.15], [9.76, 6.82, 8.55], [2.94, 4.25, 0.42], [6.34, 10.26, 8.97], [7.93, 8.5, 8.47], [7.2, 1.39, 7.74], [8.51, 6.48, 3.89], [10.33, 9.53, 1.08], [0.18, 10.64, 6.65], [1.9, 5.5, 4.76]], "P": [[1.96, 9.45, 7.43], [0.71, 10.55, 4.41], [9.05, 8.18, 10.44], [6.55, 6.68, 5.13], [10.66, 0.39, 9.76], [0.96, 6.45, 9.16], [2.35, 7.19, 3.24], [7.81, 10.42, 4.38], [10.29, 7.1, 5.33], [6.83, 1.33, 9.96], [1.5, 8.83, 0.36], [3.2, 5.56, 6.65], [5.24, 9.25, 1.89], [7.63, 4.34, 1.01], [5.32, 7.9, 9.12], [5.19, 10.8, 6.84], [4.12, 1.48, 3.98], [4.48, 4.06, 9.68], [8.1, 5.29, 8.34], [2.28, 2.34, 7.22], [3.61, 0.4, 10.3], [9.26, 3.08, 4.94], [5.97, 3.22, 6.87]], "Ti": [[3.92, 8.93, 10.9], [5.48, 5.44, 7.69], [6.18, 1.37, 5.35], [1.47, 0.27, 0.39], [0.24, 8.96, 9.2], [6.94, 3.73, 9.75], [3.82, 3.49, 5.56], [3.01, 7.39, 8.18], [4.22, 6.83, 4.92], [2.82, 0.45, 5.8], [4.51, 1.85, 8.34], [1.39, 8.41, 5.22], [2.29, 4.39, 8.57]]}}, "density": {"method": "The volume that VASP's r²SCAN gave after the learned potential's quench.", "known_error": "Against 31 measured amorphous metals it was 3% high on average, and its root-mean-square error in a change was 9%.", "g_per_cm3": 6.88}, "resistivity": {"method": "Calculated by the Kubo–Greenwood formula, in r²SCAN without spin, by our plane-wave PAW DFT code, at 500 eV on a shifted 3×3×3 mesh. The formula's delta function is broadened to a half-width of 0.1 eV at 1/e of its height. The conductivity is averaged over the axes. The structure is VASP's relaxed one, with no thermal motion, so the temperature enters only by the Fermi function. Spin–orbit coupling, localisation beyond the cell, and a real sample's impurities, voids and surfaces are left out.", "known_error": "It narrowly missed our bar on 93 measured amorphous metals with under 40% of Mn, Fe and Co. It was about 10% low on average, and the root-mean-square error of the logarithm was 26% (32% among films), against 53% for one constant. By a split made afterwards, the 71 that are based on transition metals give 21% against 28%, with 83% of clearly different pairs in the right order, where our bar is 85%. All ten that measure over 300 µΩ cm came out at 0.4 to 0.7 of that. Only one of the 93 held nitrogen, and none was a boride or phosphide of an early transition metal.", "at_300_k_microohm_cm": 219.0, "at_other_broadenings_microohm_cm": {"0.05 eV": 210.0, "0.2 eV": 216.0, "0.4 eV": 208.0}, "notes_on_the_results": {"cautions": ["The ten checked alloys that were calculated at over 200 µΩ cm came out at 0.5 to 1.4 of their measured values, and mostly too low."]}}, "density_of_states": {"method": "Our sums over the same levels, in r²SCAN without spin, by our plane-wave PAW DFT code, each broadened by exp(−x²/s²) with s = 0.15 eV, and counting both spins.", "known_error": "It wasn't checked against measurements. A measured Sommerfeld coefficient is larger than the bare one, by the electrons' coupling to vibrations and spins.", "at_the_fermi_level_per_ev_and_atom": 0.34}, "notes_on_the_results": {"caution": ["Some or all of this alloy's cells have partly unmixed, into domains about as wide as a cell. So the values can depend on the cell's size, and needn't be a uniform glass's."]}, "run_times": ["r²SCAN ground state and Kubo–Greenwood sums in our DFT code (101 atoms): 246 s on 16 vCPUs (AMD EPYC)."]}